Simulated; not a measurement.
{"formula": "FeAuO4", "space_group": "I4_1md", "property": "magnetic ordering temperature, exchange couplings and magnons", "method": {"name": "r²SCAN linear response, with a classical Monte Carlo", "program": "The DFT code and UppASD 6.0.2", "known_error": "On insulators it came within a fifth of the measured ordering temperature for 10 of 16 in our first test, but within a quarter for only 3 of 11 in a second, where it gave 0.5 to 5 times the measured one."}, "notes": ["The spins are turned slightly, with all the electrons free to relax, and the energy is mapped on E = −Σ J e·e over pairs of unit vectors, so a positive J favours parallel spins.", "The magnons are from linear spin-wave theory without anisotropy.", "The response is on a k-mesh of 216 points, with 132 empty bands and a smearing of 0.05 eV.", "The response leaves out the U with which the crystal was relaxed.", "The Curie–Weiss temperature is much rougher than an ordering temperature, and can have the wrong sign where couplings compete.", "A coupling's neighbours are the number of such pairs that an atom of its first site has, on average.", "With the same couplings, quantum spins S would have mean-field and Curie–Weiss temperatures (S + 1)/S times as large as these classical ones.", "For Cr, Mn, Fe and Ni, r²SCAN's couplings are about 1.1 to 1.7 times too strong (judging by Alaei et al., arXiv:2504.15764). Classical spins order too low, which partly hides that in the temperature.", "The values leave out spin–orbit coupling.", "The remaining notes are on the crystal's structure and ground state.", "In our tests on oxides, the gap in r²SCAN with a U missed measured ones by 0.5 eV on average, and was about as often too wide as too narrow.", "r²SCAN+U can choose the wrong magnetic order, or give one to a crystal that really has none."], "caution": "Some of these results are doubtful; see the notes after them.", "values": {"neel_temperature_K": 406, "mean_field_temperature_K": 591, "curie_weiss_temperature_K": -589, "model_keeps_the_order": true, "magnon_bandwidth_meV": 68, "fastest_magnon_speed_km_per_s": 27, "slowest_magnon_speed_km_per_s": 21, "mean_spins_with_what_they_induce_μB": {"Fe": 4.59}, "chief_couplings": [{"pair": "Fe–Fe", "distance_Å": 3.58, "neighbours": 4, "spins": "opposed", "J_meV": -34.3}, {"pair": "Fe–Fe", "distance_Å": 5.72, "neighbours": 4, "spins": "opposed", "J_meV": -4.3}, {"pair": "Fe–Fe", "distance_Å": 6.44, "neighbours": 2, "spins": "parallel", "J_meV": -3.7}, {"pair": "Fe–Fe", "distance_Å": 6.44, "neighbours": 2, "spins": "parallel", "J_meV": 1.2}]}, "structure": {"cell": {"a": 6.439, "c": 6.305}, "sites": [["Fe", "4a", 0, 0, 0], ["Au", "4a", 0, 0, 0.4829], ["O", "8b", 0, 0.1903, 0.7416], ["O", "8b", 0, 0.1949, 0.2386]], "relaxed_in": "r²SCAN+U (U = 2.5 eV on Fe)", "starting_structure": "a calculated one from the Alexandria database"}, "ground_state": {"method": "r²SCAN+U", "program": "dft", "energy_above_hull_meV_per_atom": 135, "magnetic_order": "antiferromagnetic"}, "notes_on_the_results": {"notes": ["In this calculation it is an insulator, with a gap of 0.31 eV. That is judged on a k-mesh, between whose points so narrow a gap may close.", "All of one atom's couplings add up to: Fe +153 meV. In such a sum each counts as positive where it favours this order. The model fades them out between 7 and 14 Å, and each sum is of the faded ones, though the chief couplings are given whole. In the model, parallel spins lie 153 meV per spin above this order, with the structure held.", "In the model this order is stable against every small turn, so no spiral, canting or other order lies lower.", "The remaining notes are on the crystal's structure and ground state.", "The crystal's relaxation began in space group Fdd2 with 12 atoms in the primitive cell, and ended within 0.03 Å of the higher symmetry of space group I4_1md."]}, "run_times": {"this_property": ["r²SCAN single point (12 atoms, 5×5×5 k-mesh, spin-polarised, light settings): 20 s on 4 vCPUs (AMD EPYC).", "r²SCAN single point with exchange couplings (12 atoms, 6×6×6 k-mesh, spin-polarised): 4.1 min on 16 vCPUs (AMD EPYC).", "UppASD, classical Heisenberg Monte Carlo temperature scan with the model's ground state and spin waves (2 spins and 164 couplings per cell, supercells of some thousands of spins): 18 s on 16 vCPUs (AMD EPYC).", "Together these used 72 vCPU-minutes."]}}